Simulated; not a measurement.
{"series": "Re in conducting borides, oxides and phosphides, on a metal's site", "what_changes": "the host", "about": "These values are gathered from the members' own records, and the series may have further members that aren't given here. A pair of members is compared in the methods that have both. The methods disagree on it if two put it in opposite orders, each by more than any stated margin, and it's otherwise too close to tell if one is within that margin. Signs are counted likewise. A percentage is null where the mean size is within the margin. Agreement between methods doesn't show that they're right.", "quantities": [{"quantity": "the solution energy from the guest's element, with the replaced atom going to its own pure element, in eV", "methods_and_checks": [{"for": ["TiB₂ (Ti site)", "ZrB₂ (Zr site)", "NbB₂ (Nb site)", "MoP (Mo site)", "HfB₂ (Hf site)", "TaB₂ (Ta site)", "IrO₂ (Ir site)"], "about": "Calculated in the DFT code at 0 K, at r²SCAN's structures, which began from a learned potential's search. The other methods are single points. These solution energies haven't been checked against measurements."}, {"for": ["RuO₂ (Ru site)"], "about": "The other methods are single points. These solution energies haven't been checked against measurements."}], "members": [{"member": "TiB₂ (Ti site)", "note": "Its own record lists a doubt.", "r²SCAN": 3.31, "PBEsol": 3.08, "RPBE": 3.04, "optB86b-vdW": 3.17}, {"member": "ZrB₂ (Zr site)", "note": "Its own record lists a doubt.", "r²SCAN": 4.12, "PBEsol": 3.91, "RPBE": 3.82, "optB86b-vdW": 3.94}, {"member": "NbB₂ (Nb site)", "note": "Its own record lists a doubt.", "r²SCAN": 2.98, "PBEsol": 2.99, "RPBE": 2.85, "optB86b-vdW": 2.94}, {"member": "MoP (Mo site)", "r²SCAN": 0.82, "PBEsol": 0.88, "RPBE": 0.86, "optB86b-vdW": 0.88}, {"member": "RuO₂ (Ru site)"}, {"member": "HfB₂ (Hf site)", "note": "Its own record lists a doubt.", "r²SCAN": 4.21, "PBEsol": 4.02, "RPBE": 3.89, "optB86b-vdW": 4.02}, {"member": "TaB₂ (Ta site)", "note": "Its own record lists a doubt.", "r²SCAN": 2.68, "PBEsol": 2.78, "RPBE": 2.51, "optB86b-vdW": 2.66}, {"member": "IrO₂ (Ir site)", "r²SCAN": -1.98, "PBEsol": -1.62, "RPBE": -1.75, "optB86b-vdW": -1.74}]}, {"quantity": "the migration barrier of the guest and a vacancy as a pair, along the easiest direction, in eV", "methods_and_checks": [{"for": ["TiB₂ (Ti site)", "ZrB₂ (Zr site)", "NbB₂ (Nb site)", "MoP (Mo site)", "HfB₂ (Hf site)", "TaB₂ (Ta site)", "IrO₂ (Ir site)"], "about": "Calculated in the DFT code at 0 K, at r²SCAN's structures, which began from a learned potential's search. The other methods are single points. In compounds, activation energies were on average 51% off the measured ones, and 9 of 10 were too high. That misses our mark for the values."}, {"for": ["RuO₂ (Ru site)"], "about": "The other methods are single points. In compounds, activation energies were on average 51% off the measured ones, and 9 of 10 were too high. That misses our mark for the values."}], "members": [{"member": "TiB₂ (Ti site)", "note": "Its own record lists a doubt.", "r²SCAN": 7.0, "PBEsol": 7.31, "RPBE": 6.74, "optB86b-vdW": 6.92}, {"member": "ZrB₂ (Zr site)", "note": "Its own record lists a doubt.", "r²SCAN": 5.7, "PBEsol": 6.23, "RPBE": 5.66, "optB86b-vdW": 5.91}, {"member": "NbB₂ (Nb site)", "note": "Its own record lists a doubt.", "r²SCAN": 5.03, "PBEsol": 5.42, "RPBE": 4.94, "optB86b-vdW": 5.05}, {"member": "MoP (Mo site)", "r²SCAN": 4.08, "PBEsol": 4.11, "RPBE": 3.82, "optB86b-vdW": 3.94}, {"member": "RuO₂ (Ru site)"}, {"member": "HfB₂ (Hf site)", "note": "Its own record lists a doubt.", "r²SCAN": 6.01, "PBEsol": 6.35, "RPBE": 5.78, "optB86b-vdW": 6.0}, {"member": "TaB₂ (Ta site)", "note": "Its own record lists a doubt.", "r²SCAN": 4.94, "PBEsol": 5.26, "RPBE": 4.73, "optB86b-vdW": 4.89}, {"member": "IrO₂ (Ir site)", "r²SCAN": 5.83, "PBEsol": 5.68, "RPBE": 5.13, "optB86b-vdW": 5.52}]}, {"quantity": "the activation energy at a fixed concentration of vacancies, in eV", "methods_and_checks": [{"for": ["TiB₂ (Ti site)", "ZrB₂ (Zr site)", "NbB₂ (Nb site)", "MoP (Mo site)", "HfB₂ (Hf site)", "TaB₂ (Ta site)", "IrO₂ (Ir site)"], "about": "Calculated in the DFT code at 0 K, at r²SCAN's structures, which began from a learned potential's search. The other methods are single points. In compounds, activation energies were on average 51% off the measured ones, and 9 of 10 were too high. That misses our mark for the values."}, {"for": ["RuO₂ (Ru site)"], "about": "The other methods are single points. In compounds, activation energies were on average 51% off the measured ones, and 9 of 10 were too high. That misses our mark for the values."}], "members": [{"member": "TiB₂ (Ti site)", "note": "Its own record lists a doubt.", "r²SCAN": 6.2, "PBEsol": 6.5, "RPBE": 5.97, "optB86b-vdW": 6.14}, {"member": "ZrB₂ (Zr site)", "note": "Its own record lists a doubt.", "r²SCAN": 4.88, "PBEsol": 5.39, "RPBE": 4.86, "optB86b-vdW": 5.1}, {"member": "NbB₂ (Nb site)", "note": "Its own record lists a doubt.", "r²SCAN": 4.88, "PBEsol": 5.21, "RPBE": 4.77, "optB86b-vdW": 4.88}, {"member": "MoP (Mo site)", "r²SCAN": 3.96, "PBEsol": 3.99, "RPBE": 3.71, "optB86b-vdW": 3.83}, {"member": "RuO₂ (Ru site)"}, {"member": "HfB₂ (Hf site)", "note": "Its own record lists a doubt.", "r²SCAN": 5.22, "PBEsol": 5.53, "RPBE": 5.01, "optB86b-vdW": 5.22}, {"member": "TaB₂ (Ta site)", "note": "Its own record lists a doubt.", "r²SCAN": 4.91, "PBEsol": 5.16, "RPBE": 4.7, "optB86b-vdW": 4.82}, {"member": "IrO₂ (Ir site)", "r²SCAN": 4.22, "PBEsol": 4.07, "RPBE": 3.57, "optB86b-vdW": 3.97}]}, {"quantity": "the binding energy of the lowest pair of the guest and a vacancy, positive where they attract, in eV", "methods_and_checks": [{"for": ["TiB₂ (Ti site)", "ZrB₂ (Zr site)", "NbB₂ (Nb site)", "MoP (Mo site)", "HfB₂ (Hf site)", "TaB₂ (Ta site)", "IrO₂ (Ir site)"], "about": "Calculated in the DFT code at 0 K, at r²SCAN's structures, which began from a learned potential's search. The other methods are single points. In compounds, activation energies were on average 51% off the measured ones, and 9 of 10 were too high. That misses our mark for the values."}, {"for": ["RuO₂ (Ru site)"], "about": "The other methods are single points. In compounds, activation energies were on average 51% off the measured ones, and 9 of 10 were too high. That misses our mark for the values."}], "members": [{"member": "TiB₂ (Ti site)", "note": "Its own record lists a doubt.", "r²SCAN": 0.81, "PBEsol": 0.81, "RPBE": 0.77, "optB86b-vdW": 0.79}, {"member": "ZrB₂ (Zr site)", "note": "Its own record lists a doubt.", "r²SCAN": 0.82, "PBEsol": 0.84, "RPBE": 0.8, "optB86b-vdW": 0.81}, {"member": "NbB₂ (Nb site)", "note": "Its own record lists a doubt.", "r²SCAN": 0.15, "PBEsol": 0.21, "RPBE": 0.17, "optB86b-vdW": 0.17}, {"member": "MoP (Mo site)", "r²SCAN": 0.12, "PBEsol": 0.11, "RPBE": 0.11, "optB86b-vdW": 0.11}, {"member": "RuO₂ (Ru site)"}, {"member": "HfB₂ (Hf site)", "note": "Its own record lists a doubt.", "r²SCAN": 0.79, "PBEsol": 0.82, "RPBE": 0.77, "optB86b-vdW": 0.79}, {"member": "TaB₂ (Ta site)", "note": "Its own record lists a doubt.", "r²SCAN": 0.03, "PBEsol": 0.1, "RPBE": 0.03, "optB86b-vdW": 0.08}, {"member": "IrO₂ (Ir site)", "r²SCAN": 1.61, "PBEsol": 1.61, "RPBE": 1.56, "optB86b-vdW": 1.55}]}]}